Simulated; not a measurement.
{"formula": "HoCo4B4", "space_group": "P4_2/nmc", "property": "magnetic ground state among collinear orders", "method": {"name": "r²SCAN", "program": "our DFT code", "known_error": "On metals of V to Ni other than oxides and halides in our tests, it told rightly whether a magnet has a net moment or is an antiferromagnet in 82 of 96, made strong magnets' net moments 14% too large on average, and gave moments to 13 of 22 that have no magnetic order. Its competing phases and elements may have used one too. Put on one zero, their energies agreed within 0.13 meV per atom in nine of ten, but about one magnetic run in fifty ended in another state."}, "notes": ["The moments are spins alone, and a site's is that within a sphere whose radius is about 0.4 of its atom's shortest bond.", "A real form can lie above another if it is made at high pressure or temperature. DFT can also misrank two forms, as r²SCAN puts rutile above anatase, and hcp Co above bcc.", "Ho is calculated as trivalent, with its 4f electrons held in the core, so their moment and levels are left out. Its PAW file is pslibrary's, regenerated with an added f projector that was set by agreement with VASP.", "r²SCAN puts the magnetic metals Cr, Fe and Co too low in energy beside many of their compounds, so one that has been made can seem unstable, most of all where that element is among its competing phases.", "Plain r²SCAN's moments in the antiferromagnetic metals that we tested were about right where the measured ones are large, but 1 to 2 μB too high where those are about 2 μB or less. Plain r²SCAN also gives moments, small or large, to many metals that have no magnetic order."], "caution": "Some of these results are doubtful; see the notes after them.", "structure": {"origin_choice": 2, "cell": {"a": 4.982, "c": 6.907}, "sites": [["Ho", "2a", 0.75, 0.25, 0.75], ["Co", "8g", 0.25, 0.5044, 0.6153], ["B", "8g", 0.25, 0.0743, 0.9099]], "relaxed_in": "r²SCAN", "starting_structure": "a calculated one from the Materials Project"}, "values": {"magnetic_order_without_4f_moments": "antiferromagnetic", "kind_of_order_is_decided_in_this_method": false, "net_moment_without_4f_moments_μB_per_formula_unit": 0.0, "site_moments_without_4f_moments_μB": {"Co": [0.63, -0.63]}, "list_of_orders": [{"order": "the ground state's order (spins opposed in none of the Co–Co pairs at 2.45 Å, 1/3 at 2.53 Å, half at 2.97 Å, all at 5.34 Å and half at 5.85 Å)", "energy_meV_per_magnetic_atom": -0.6}, {"order": "parallel spins", "energy_meV_per_magnetic_atom": 0}, {"order": "spins opposed in none of the Co–Co pairs at 2.45 Å, 1/3 at 2.53 Å, half at 2.97 Å, none at 5.34 Å and half at 5.85 Å", "energy_meV_per_magnetic_atom": 8.5}, {"order": "spins opposed in none of the Co–Co pairs at 2.45 Å, none at 2.53 Å, all at 2.97 Å, none at 5.34 Å and all at 5.85 Å", "energy_meV_per_magnetic_atom": 16.5}, {"order": "spins opposed in all of the Co–Co pairs at 2.45 Å, 2/3 at 2.53 Å, none at 2.97 Å, half at 5.34 Å and half at 5.85 Å", "energy_meV_per_magnetic_atom": 24}]}, "ground_state": {"method": "r²SCAN", "program": "our DFT code", "energy_above_hull_meV_per_atom": 8}, "notes_on_the_results": {"notes": ["By their coarse meshes of k-points, the list's energies can be several meV off.", "The crystal lies 8 meV per atom above another structure of this formula, one built by analogy with a form of SmCo₄B₄, in space group P4_2/n.", "The magnetic order is undecided, since the lowest states are too close to rank with confidence. One of them has a net moment of 2.6 μB per formula unit, and the values are for another. Spins are parallel out to 2.45 Å, and opposed in 1/3 of the Co–Co pairs at 2.54 Å and in half at 2.96 Å.", "This is the lowest state found from 17 collinear starts. The list's distances and energies, per Co, are from rougher runs with fewer k-points, on the structure relaxed from parallel spins. With the two compared states relaxed and with the full k-points, this state lies 2.1 meV per Co below parallel spins. The list leaves out further states, from +30 up.", "In its magnetic order, a distortion shifts atoms by up to 0.01 Å, which is averaged out in the structure that is given."]}}